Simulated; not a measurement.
{"material": "amorphous In₇₀Zn₁₆Si₁₄ oxide", "family": "amorphous oxide semiconductors", "design": {"base": "In", "second": "Zn", "second_percent": 16, "third": "Si", "third_percent": 14, "fourth": null, "fourth_percent": 0}, "nominal_atomic_percent": {"In": 28.11, "O": 59.84, "Si": 5.62, "Zn": 6.43}, "method": "One cell of this glass, which learned potentials quenched from the melt and DFT then relaxed. One cell's values scatter about the glass's. Springs kept the hot anions from pairing. So fast a quench leaves more disorder than a real glass has, and the composition may really crystallise or unmix. VASP then calculated the cells in r²SCAN+rVV10 at one k-point, without spin. A cell counts as relaxed if no force is over 0.15 eV/Å. A learned potential proposes how the ions follow a strain or a field, and directions in which it slides are pinned. That can leave one cell's modulus a fifth too high. The moduli are Voigt's averages, an upper bound. Neighbours are counted within 1.32 times the cation's usual distance to its three nearest anions, and their means are over the cations. The mean bond length averages each kind of bond's median. The formation energy is from the elements' crystals and molecules, whose runs had their own cutoff and k-meshes, with no correction. The electrons' responses are plain r²SCAN's. ε∞ is from our DFT code, by perturbation theory on a 3×3×3 mesh, with the cells as VASP had relaxed them. The ions' part of κ is VASP's, with Born charges from a finite field at one k-point. The spectrum is VASP's, of independent electrons on a 3×3×3 mesh, with the empty bands raised by HSE06's shift. Tauc's line is fitted where α is 30,000 to 200,000 per cm, and no gap is given where it ends well below the cells' lowest transitions. The index is at 633 nm, from our DFT code's ε∞, with that spectrum's dispersion.", "check_against_measurements": {"summary": "Against measurements on dense films and bulk glasses of oxides and oxynitrides, this method's mean error, and its root-mean-square error in a change, were: density 1% low and 5% (45 cases); Young's modulus 18% low and 21% (29 cases); index 1% high and 3% (34 cases); dielectric constant κ 3% low and 37% (76 cases); Tauc gap 13% low and 23% (31 cases, and 1 with no value). Over amorphous materials of all sorts, they were 1% high and 2% for 50 bond lengths, and 1% high and 13% for 53 coordination numbers. No formation energy or thermal conductivity was compared. Those cases had ε∞ from VASP's finite field at one k-point, so the index and κ with our DFT code's ε∞ haven't been compared with measurements.", "properties": {"density": {"bar": "met", "least_change_taken_as_resolved": "12%"}, "Young's modulus": {"bar": "missed, with an error in a change of 21% (23% among films), against a bar of 11% and 64% for predicting no change", "least_change_taken_as_resolved": "26%"}, "refractive index": {"bar": "missed, with an error in a change of 4.1% among films, against a bar of 3.5% and 19% for predicting no change", "least_change_taken_as_resolved": "7%"}, "dielectric constant κ": {"bar": "missed, with an error in a change of 37% (45% among films), against a bar of 15% and 90% for predicting no change", "least_change_taken_as_resolved": "57%"}, "mean bond length": {"bar": "missed, with an error in a change of 2.7% among films, against a bar of 2% and 22% for predicting no change", "least_change_taken_as_resolved": "4%"}, "mean coordination number": {"bar": "missed, with an error in a change of 13% (15% among films), against a bar of 10% and 69% for predicting no change", "least_change_taken_as_resolved": "17%"}}}, "atoms_in_the_cell": {"In": 28, "O": 60, "Si": 6, "Zn": 6}, "density_g_per_cm3": 5.98, "youngs_modulus_gpa": 99.332, "mean_coordination": 5.2, "mean_bond_length_angstrom": 2.079, "formation_energy_ev_per_atom": -1.956, "static_dielectric_constant": 14.011, "refractive_index": 2.039, "bulk_modulus_gpa": 104.33, "shear_modulus_gpa": 37.028, "electronic_dielectric_constant": 3.968, "hse06_gap_between_levels_at_gamma_ev": 2.567, "failures": [], "structure_from_the_learned_potential": {"cubic_cell_side_angstrom": 10.981, "positions_angstrom": {"In": [[10.954, 5.168, 2.68], [1.969, 7.403, 8.731], [5.506, 0.852, 1.704], [5.147, 10.63, 5.001], [7.771, 1.498, 4.075], [4.118, 4.343, 8.279], [10.845, 10.443, 9.466], [3.084, 6.102, 2.987], [7.63, 10.447, 7.416], [0.245, 8.295, 0.915], [5.035, 9.149, 9.628], [7.533, 5.711, 3.291], [7.981, 8.07, 10.446], [8.532, 2.9, 7.798], [4.921, 6.318, 0.004], [4.111, 7.357, 6.252], [10.488, 2.709, 4.775], [1.403, 2.531, 7.684], [2.269, 2.358, 2.459], [5.422, 8.18, 2.475], [10.46, 9.06, 6.575], [5.304, 1.476, 8.45], [8.278, 9.663, 2.663], [7.795, 0.597, 10.543], [10.606, 2.886, 10.544], [2.575, 1.019, 10.375], [9.39, 5.725, 5.94], [2.8, 9.886, 1.858]], "O": [[1.419, 0.65, 8.659], [1.026, 1.483, 5.741], [0.95, 9.055, 8.104], [10.507, 7.372, 5.431], [4.267, 8.505, 0.544], [10.123, 4.609, 0.774], [0.72, 3.375, 3.278], [1.047, 1.854, 0.795], [4.147, 7.403, 4.186], [9.659, 10.568, 7.703], [0.643, 9.866, 5.031], [8.582, 6.103, 9.976], [9.278, 4.799, 4.022], [7.518, 0.46, 1.703], [6.135, 7.33, 9.61], [5.862, 3.019, 1.874], [7.33, 10.503, 4.425], [5.864, 1.472, 10.615], [2.569, 4.011, 6.677], [10.318, 7.079, 2.406], [5.583, 1.731, 3.987], [1.687, 5.589, 4.418], [4.735, 10.122, 2.949], [3.498, 0.949, 1.276], [1.991, 5.21, 1.354], [3.703, 3.645, 3.315], [3.349, 2.494, 8.907], [10.307, 9.771, 2.352], [3.152, 5.82, 9.86], [9.637, 1.52, 3.249], [0.123, 4.488, 6.227], [2.072, 6.517, 6.821], [1.488, 10.002, 0.154], [4.997, 6.146, 2.024], [5.757, 8.633, 5.817], [1.872, 8.118, 2.477], [3.681, 8.441, 8.063], [3.059, 10.708, 5.82], [8.662, 2.405, 5.749], [9.835, 8.906, 10.457], [5.727, 3.21, 7.387], [6.188, 4.31, 4.201], [0.923, 6.784, 10.442], [5.62, 4.668, 9.884], [8.285, 3.508, 10.421], [4.003, 10.873, 9.199], [8.104, 4.876, 7.39], [7.324, 6.352, 5.473], [2.012, 0.447, 3.437], [7.573, 5.381, 1.287], [5.131, 5.85, 7.221], [8.253, 8.651, 6.383], [7.549, 1.314, 8.562], [7.114, 8.639, 1.247], [5.78, 0.161, 6.872], [1.256, 4.103, 9.925], [7.095, 9.822, 9.469], [7.335, 7.941, 3.7], [10.46, 2.684, 8.465], [9.827, 0.857, 10.81]], "Si": [[5.27, 3.266, 3.361], [1.753, 5.381, 10.731], [1.673, 0.146, 5.01], [1.61, 5.171, 5.982], [7.171, 7.986, 5.371], [8.65, 4.964, 0.154]], "Zn": [[2.689, 10.252, 7.755], [0.264, 8.282, 3.758], [6.357, 3.337, 0.036], [10.56, 0.66, 1.749], [6.303, 4.604, 6.168], [6.897, 5.708, 8.695]]}}, "structure_relaxed_by_dft": {"cubic_cell_side_angstrom": 10.956, "positions_angstrom": {"In": [[10.929, 5.154, 2.676], [1.964, 7.393, 8.719], [5.49, 0.836, 1.706], [5.129, 10.612, 4.996], [7.75, 1.501, 4.049], [4.112, 4.338, 8.257], [10.821, 10.429, 9.442], [3.08, 6.097, 2.968], [7.614, 10.433, 7.374], [0.236, 8.279, 0.917], [5.023, 9.129, 9.6], [7.518, 5.697, 3.268], [7.958, 8.052, 10.421], [8.464, 2.898, 7.785], [4.909, 6.296, 0.009], [4.091, 7.355, 6.237], [10.457, 2.707, 4.77], [1.38, 2.539, 7.662], [2.263, 2.361, 2.446], [5.415, 8.165, 2.474], [10.436, 9.025, 6.569], [5.292, 1.468, 8.445], [8.276, 9.645, 2.675], [7.781, 0.574, 10.529], [10.568, 2.87, 10.503], [2.571, 1.033, 10.35], [9.368, 5.706, 5.926], [2.79, 9.866, 1.858]], "O": [[1.408, 0.666, 8.638], [1.024, 1.482, 5.727], [0.943, 9.036, 8.094], [10.493, 7.342, 5.419], [4.25, 8.487, 0.55], [10.104, 4.593, 0.768], [0.723, 3.366, 3.28], [1.045, 1.86, 0.788], [4.132, 7.401, 4.175], [9.641, 10.553, 7.676], [0.638, 9.832, 5.023], [8.587, 6.104, 9.931], [9.254, 4.769, 4.009], [7.509, 0.469, 1.728], [6.118, 7.31, 9.588], [5.861, 3.008, 1.872], [7.328, 10.483, 4.455], [5.849, 1.448, 10.602], [2.578, 3.993, 6.649], [10.267, 7.055, 2.394], [5.555, 1.72, 3.981], [1.682, 5.591, 4.4], [4.722, 10.101, 2.95], [3.489, 0.955, 1.276], [2.003, 5.169, 1.346], [3.693, 3.651, 3.302], [3.35, 2.495, 8.889], [10.301, 9.749, 2.349], [3.144, 5.807, 9.831], [9.621, 1.507, 3.243], [0.131, 4.465, 6.215], [2.069, 6.498, 6.815], [1.478, 9.986, 0.155], [5.007, 6.119, 2.03], [5.742, 8.62, 5.812], [1.872, 8.081, 2.462], [3.675, 8.421, 8.047], [3.051, 10.679, 5.804], [8.621, 2.401, 5.735], [9.805, 8.894, 10.435], [5.753, 3.206, 7.395], [6.19, 4.29, 4.191], [0.914, 6.764, 10.43], [5.604, 4.657, 9.861], [8.266, 3.506, 10.376], [3.988, 10.849, 9.193], [8.095, 4.879, 7.376], [7.302, 6.33, 5.448], [1.999, 0.442, 3.42], [7.55, 5.385, 1.258], [5.116, 5.837, 7.192], [8.236, 8.605, 6.399], [7.53, 1.294, 8.553], [7.098, 8.642, 1.244], [5.744, 0.154, 6.872], [1.252, 4.083, 9.88], [7.08, 9.792, 9.436], [7.324, 7.934, 3.696], [10.409, 2.684, 8.427], [9.803, 0.855, 10.788]], "Si": [[5.257, 3.256, 3.356], [1.748, 5.359, 10.699], [1.662, 0.142, 4.995], [1.615, 5.158, 5.963], [7.152, 7.964, 5.368], [8.639, 4.963, 0.134]], "Zn": [[2.679, 10.238, 7.738], [0.28, 8.245, 3.757], [6.336, 3.324, 0.033], [10.562, 0.661, 1.748], [6.295, 4.593, 6.145], [6.875, 5.706, 8.657]]}}, "run_times": ["r²SCAN response to a field in our DFT code, 4 runs (99 to 100 atoms): 26 to 32 s each on one H100."]}